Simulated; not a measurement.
{"formula": "Ni15Ge4Si", "space_group": "P4/mmm", "property": "orbital make-up of the electronic states", "method": {"name": "r²SCAN, with Löwdin's projections of the states", "program": "our DFT code", "known_error": "In our tests on 61 crystals, our DFT code and VASP agreed within 0.05 eV on a centre and 1 point on a share nine times in ten, but another choice of orbitals often changes a share by 10 to 60% of itself, and typically moves a centre by 0.1 eV, or by 0.3 for an early metal's d and 0.7 for a metal's p."}, "notes": ["Our DFT code projects the states on free atoms' orbitals, made orthogonal by Löwdin's method, and our own script averages over energy, so counts and shares are approximate.", "A shell's centre is the mean energy of the middle 80% of its filled states, over all its element's atoms, and its marks are the means around their 10% and 90% points. Its count includes its share of the bonds, so a formally empty shell has one too.", "Energies are from the Fermi level, and states are counted down to −12 eV, or −17 for Ge 4s, Ge 4p and Si 3p. A shell may have gaps between its marks, so its centre is a mean and needn't be a level. Weight in a distant band can pull a mark far out, and the centre too.", "Densities of states are of both spins, and are converged to about 5%, except beside narrow peaks and in dips. Those at the Fermi level are averaged over about 0.1 eV, so beside a steep edge they take in its tail.", "The rest of the states lies in shells that aren't named, such as most elements' outer s, or in no orbital, as between the atoms. Most metals' empty p shells aren't projected on, so their neighbours' counts and shares take in part of that weight."], "caution": "The crystal's structure or ground state is in some doubt; see the notes after the results.", "structure": {"cell": {"a": 3.519, "c": 17.596}, "sites": [["Ni", "1a", 0, 0, 0], ["Ni", "2e", 0, 0.5, 0.5], ["Ni", "2g", 0, 0, 0.1975], ["Ni", "2g", 0, 0, 0.3992], ["Ni", "4i", 0, 0.5, 0.0961], ["Ni", "4i", 0, 0.5, 0.2984], ["Ge", "2h", 0.5, 0.5, 0.1978], ["Ge", "2h", 0.5, 0.5, 0.3993], ["Si", "1c", 0.5, 0.5, 0]], "relaxed_in": "r²SCAN", "starting_structure": "a calculated one from the Alexandria database"}, "values": {"filled_shells": {"Ni 3d": {"electrons_per_atom": 8.9, "centre_eV": -2.04, "lower_mark_eV": -4.1, "upper_mark_eV": -0.7}, "Ge 4s": {"electrons_per_atom": 1.5, "centre_eV": -9.83, "lower_mark_eV": -11.8, "upper_mark_eV": -3.3}, "Ge 4p": {"electrons_per_atom": 3.0, "centre_eV": -5.0, "lower_mark_eV": -7.4, "upper_mark_eV": -2.4}, "Si 3p": {"electrons_per_atom": 3.0, "centre_eV": -5.11, "lower_mark_eV": -7.5, "upper_mark_eV": -2.4}}, "states_at_the_fermi_level_per_eV_per_atom": 0.47, "mean_states_per_eV_per_atom_in_ranges_from_the_fermi_level": {"−1.5 to 0 eV": 1.99, "−0.3 to 0 eV": 0.89, "0 to 0.3 eV": 0.27, "0 to 1.5 eV": 0.44}, "shares_at_the_fermi_level_percent": {"Ni 3d": 96, "Ge 4p": 2, "Si 3p": 1, "the rest": 1}, "states_at_the_fermi_level_per_eV_per_atom_of_its_element": {"Ni 3d": 0.61, "Ge 4s": 0.0, "Ge 4p": 0.059, "Si 3p": 0.053}}, "ground_state": {"method": "r²SCAN", "program": "our DFT code", "energy_above_hull_meV_per_atom": 0, "magnetic_order": "ferromagnetic", "kind_of_order_is_decided_in_this_method": false}, "notes_on_the_results": {"notes": ["Within 1.5 eV of the Fermi level the density of states, per eV and atom and averaged over about 0.1 eV, is highest (3.48) at −1.20 eV. It stays above half of that from −1.63 to −0.68 eV, which reaches beyond those 1.5 eV. Within 1.5 eV of the Fermi level it is lowest (0.23) at +0.20 eV.", "The remaining notes are on the crystal's structure and ground state.", "The magnetic order is undecided, since the lowest states are too close to rank with confidence. DFT often gives a metal weak moments that the real one lacks, so this one's may not be real."]}, "run_times": {"this_property": ["Our DFT code, r²SCAN single point with density of states (20 atoms, 300 k-points, 1,444-point k-mesh for the density of states, spin-polarised): 2.6 min on 16 vCPUs (AMD EPYC)."]}}